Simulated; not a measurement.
{"formula": "TiSi2O6", "space_group": "C2/c", "property": "dielectric response", "method": {"name": "r²SCAN perturbation theory, at 0 K", "program": "dft", "known_error": "In our tests against measurements, in r²SCAN, electronic permittivities under 5, in transition metals' compounds, were typically 10% off (4 crystals), and static ones under 20 were 4% off (85, mostly measured at room temperature)."}, "notes": ["The indices and the reflectance, at normal incidence, hold well below the gap and above the vibrations, and the polarisability is by Clausius and Mossotti's relation. A single permittivity is a mean over directions, and the single index and the reflectance follow from the mean electronic permittivity. The principal indices are listed lowest first, and the birefringence is their spread.", "Tensors have x along a and y in the plane of a and b, and a Born tensor is that of the atom at its site's listed position, with a row for each direction of the field. An element's sites are numbered in the structure's order.", "The listed frequencies are harmonic, at Γ and transverse, with each degenerate set given once. Stability away from Γ wasn't calculated.", "The remaining notes are on the crystal's structure and ground state.", "In a wide-gap oxide of Ti, V, Nb, Ta, Mo or W, the gap in r²SCAN is typically 0 to 15% below the measured edge of absorption, by our tests."], "values": {"static_permittivity": 8.82, "electronic_permittivity": 3.39, "ionic_permittivity": 5.42, "refractive_index": 1.84, "principal_refractive_indices": [1.799, 1.851, 1.875], "birefringence": 0.076, "reflectance_below_the_gap": 0.088, "electronic_polarisability_Å3_per_formula_unit": 11.1, "static_permittivity_tensor": [[9.87, 0, 0.54], [0, 8.53, 0], [0.54, 0, 8.05]], "electronic_permittivity_tensor": [[3.48, 0, 0.09], [0, 3.43, 0], [0.09, 0, 3.27]], "born_charges_e": [{"site": "Ti", "mean": 4.71, "tensor": [[5.05, 0, 0.05], [0, 4.67, 0], [-0.19, 0, 4.42]]}, {"site": "Si", "mean": 3.82, "tensor": [[3.87, 1.19, 0.17], [0.5, 3.9, 0.08], [0.35, 0.21, 3.67]]}, {"site": "O1", "mean": -2.16, "tensor": [[-2.35, -0.63, -0.47], [-0.59, -1.62, 0.58], [-0.34, 0.48, -2.51]]}, {"site": "O2", "mean": -2.15, "tensor": [[-2.46, -1.65, -0.04], [-1.51, -2.94, -0.04], [-0.1, -0.21, -1.05]]}, {"site": "O3", "mean": -1.86, "tensor": [[-1.59, -0.27, 0.31], [-0.28, -1.67, 0.83], [0.18, 0.71, -2.32]]}], "infrared_active_frequencies_cm-1": [114, 223, 234, 254, 268, 295, 304, 355, 385, 405, 411, 449, 465, 521, 579, 644, 656, 818, 821, 830, 958, 977, 1086, 1127], "permittivity_that_each_adds": [0.0, 0.16, 0.03, 0.4, 0.01, 0.88, 0.03, 0.19, 0.03, 0.75, 0.17, 1.04, 0.14, 0.04, 0.2, 0.06, 0.21, 0.0, 0.5, 0.01, 0.07, 0.3, 0.19, 0.04], "other_optical_frequencies_cm-1": [119, 126, 178, 189, 210, 254, 261, 276, 304, 345, 355, 355, 383, 391, 488, 497, 533, 606, 623, 704, 822, 858, 888, 909, 1039, 1090, 1133], "highest_polar_longitudinal_frequency_cm-1": 1198}, "structure": {"cell": {"a": 9.615, "b": 8.729, "c": 5.312, "beta": 109.93}, "sites": [["Ti", "4e", 0, 0.1083, 0.25], ["Si", "8f", 0.2017, 0.4164, 0.2499], ["O", "8f", 0.1166, 0.0697, 0.6332], ["O", "8f", 0.1397, 0.2422, 0.2226], ["O", "8f", 0.1419, 0.4931, 0.9574]], "relaxed_in": "r²SCAN", "starting_structure": "a calculated one from the Materials Project"}, "ground_state": {"method": "r²SCAN", "program": "dft", "energy_above_hull_meV_per_atom": 24, "magnetic_order": "none"}, "notes_on_the_results": {"notes": ["Of the 5.42 that the ions add to the mean permittivity, 1.04 comes from the vibration at 449 cm⁻¹ (kinetic energy 76% O, 13% Si and 11% Ti), 0.88 from that at 295 cm⁻¹ (64% O, 19% Si and 17% Ti) and 0.75 from that at 405 cm⁻¹ (81% O and 14% Ti). The lowest vibration that adds 0.1 or more is at 223 cm⁻¹ (63% O, 23% Ti and 14% Si), and adds 0.16. The polar vibrations' mean frequency, weighted by what each adds and taken over inverse squares, is 387 cm⁻¹.", "The lowest optical vibration's kinetic energy is 86% O, and the highest one's 88% O and 11% Si.", "The structure's symmetry forbids piezoelectricity."]}, "run_times": {"this_property": ["r²SCAN DFPT Γ-point phonons, permittivity and Born charges with their ground state (18 atoms, 48 k-points, further k-points of its own for the field's response): 4 s on one H100 GPU."]}}